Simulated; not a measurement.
{"material": "amorphous Sb₁₁S₇₃Se₁₆", "family": "infrared chalcogenide glasses", "design": {"base": "S", "second": "Se", "second_percent": 16, "third": "Sb", "third_percent": 11, "fourth": null, "fourth_percent": 0}, "nominal_atomic_percent": {"S": 73.0, "Sb": 11.0, "Se": 16.0}, "method": "One cell of this glass. A learned potential (a NEP) made a melt of about 100 atoms at 1400 K. The DFT code then cooled it on r²SCAN+rVV10's own forces, from 1200 to 300 K at 14 K/ps under 0.3 GPa, at Γ, with large-core PAW datasets, a cutoff of 300 eV, a smearing of 0.15 eV, steps of 7 fs and a loose convergence of the electrons. It then relaxed the atoms and the volume at 0 K, with its usual datasets. One cell's values scatter about the glass's. The load was chosen to bring six trial glasses near their measured densities when a learned potential cooled them. So fast a quench leaves more disorder than a real glass has, and the composition may really crystallise or unmix. The DFT code calculated the cells in r²SCAN+rVV10 at Γ, without spin. A cell counts as relaxed if no force is over 0.15 eV/Å. A learned potential proposes how the ions follow a strain or a field, and directions in which it slides are pinned. That can leave one cell's modulus a fifth too high. The moduli are Voigt's averages, an upper bound. Neighbours are counted within 0.4 Å of the sum of their covalent radii but not across four-membered rings, and their means are over the atoms. The mean bond length averages each kind of bond's median. The formation energy is from the elements' crystals, in the same build and at the same cutoff but on their own k-meshes, with no correction. The electrons' responses are plain r²SCAN's. ε∞ and the Born charges are by perturbation theory, on a shifted 2×2×2 mesh. The spectrum is the DFT code's, of independent electrons on a 2×2×2 mesh, with the empty bands raised by HSE06's shift. Tauc's line is fitted where α is 100,000 to 400,000 per cm. The index is at 1550 nm, from that spectrum alone. The index leaves out the defects' absorption, below the Tauc gap or under 0.25 eV in r²SCAN. From that cut up to the foot of the range of Tauc's fit, or to 0.2 eV above the cut if that is higher, ε₂ is capped by a curve of Tauc's form, (1 − cut/E)², which is scaled to meet the spectrum there, so that ε₂ falls to zero with no step. That shape is a choice. The cut, and the share of ε₂ that the cap keeps, are the whole glass's. A nearly gapless cell's index can be a fifth from the others'. In plain r²SCAN this cell's gap is 1.73 eV at Γ, but 1.67 eV on the spectrum's mesh, so a gap at Γ overstates its band gap.", "check_against_measurements": "None of these values has been checked against measurements.", "atoms_in_the_cell": {"S": 74, "Sb": 12, "Se": 16}, "density_g_per_cm3": 2.899, "youngs_modulus_gpa": null, "mean_coordination": 2.118, "mean_bond_length_angstrom": 2.246, "formation_energy_ev_per_atom": 0.009, "static_dielectric_constant": 6.534, "refractive_index": 2.26, "tauc_gap_ev": null, "bulk_modulus_gpa": null, "shear_modulus_gpa": null, "electronic_dielectric_constant": 5.331, "hse06_gap_between_levels_at_gamma_ev": 2.383, "failures": [], "structure_relaxed_by_dft": {"cubic_cell_side_angstrom": 14.292, "positions_angstrom": {"S": [[5.429, 8.741, 12.681], [12.43, 14.278, 7.048], [5.68, 3.257, 5.368], [1.223, 4.001, 6.372], [6.703, 4.722, 11.607], [0.662, 14.146, 1.611], [13.819, 6.551, 5.2], [12.472, 2.505, 4.613], [2.52, 5.313, 2.348], [8.268, 13.842, 11.245], [5.041, 14.026, 3.175], [10.044, 1.302, 2.605], [4.164, 7.533, 4.309], [1.805, 12.079, 3.792], [8.625, 7.022, 0.56], [9.92, 7.524, 2.09], [9.308, 4.307, 9.401], [13.414, 12.928, 8.293], [9.946, 12.494, 5.734], [1.486, 0.865, 11.839], [3.262, 1.105, 5.913], [2.373, 12.097, 9.752], [3.871, 1.184, 2.295], [13.278, 13.703, 10.18], [8.979, 12.199, 10.244], [12.656, 9.949, 6.395], [7.58, 8.593, 6.681], [11.88, 8.93, 13.227], [0.536, 11.08, 12.964], [0.255, 1.075, 10.216], [10.546, 3.342, 8.047], [8.068, 3.814, 12.827], [6.1, 9.443, 1.578], [10.417, 13.915, 7.165], [10.883, 5.769, 12.209], [11.083, 6.907, 10.549], [4.272, 6.646, 10.336], [6.878, 13.908, 2.233], [1.207, 12.773, 5.634], [9.808, 0.939, 11.17], [2.663, 9.003, 4.282], [13.452, 5.269, 8.636], [3.453, 0.452, 11.281], [5.912, 1.346, 13.312], [9.457, 6.325, 9.275], [3.761, 8.129, 11.653], [1.135, 5.04, 11.684], [6.41, 10.189, 11.563], [11.689, 0.827, 3.774], [14.223, 4.067, 13.007], [1.303, 0.526, 5.572], [6.951, 2.844, 14.278], [9.87, 4.392, 4.928], [4.31, 11.842, 6.338], [14.007, 3.552, 7.614], [12.857, 0.192, 13.138], [5.1, 6.159, 0.103], [2.74, 2.676, 8.934], [10.464, 11.287, 11.328], [2.19, 8.263, 0.462], [7.226, 9.838, 3.275], [12.789, 7.13, 3.577], [2.971, 4.149, 7.637], [5.27, 11.88, 11.53], [1.72, 9.66, 7.504], [9.489, 8.834, 5.822], [9.461, 3.001, 6.283], [4.377, 11.819, 9.625], [9.139, 10.927, 0.382], [3.185, 5.758, 4.257], [13.637, 10.312, 1.851], [11.049, 3.047, 13.947], [8.09, 5.757, 5.022], [0.462, 7.421, 14.063]], "Sb": [[4.058, 11.031, 4.02], [1.547, 10.627, 0.847], [6.508, 7.032, 1.907], [9.554, 9.401, 12.755], [12.004, 6.361, 6.917], [10.463, 0.681, 13.533], [12.11, 3.611, 11.794], [10.457, 10.588, 7.289], [9.63, 9.952, 2.554], [4.331, 2.69, 11.912], [8.056, 0.878, 4.032], [12.613, 11.138, 14.061]], "Se": [[12.351, 5.222, 2.264], [13.581, 1.282, 0.69], [6.698, 3.054, 3.481], [3.694, 0.774, 8.011], [4.479, 7.501, 8.31], [6.087, 3.2, 10.067], [7.2, 10.429, 7.801], [1.229, 10.207, 9.619], [13.75, 3.625, 3.118], [2.694, 0.212, 0.691], [6.817, 4.997, 6.501], [12.689, 8.587, 8.149], [0.472, 7.195, 11.877], [6.492, 12.153, 6.341], [4.237, 4.459, 1.24], [2.213, 7.549, 7.633]]}}, "notes_on_the_results": {"why_null": "Values of tauc_gap_ev that aren't known to be sound are left out. Values of youngs_modulus_gpa, bulk_modulus_gpa and shear_modulus_gpa that aren't known to be sound are left out."}, "run_times": ["melt and quench on a learned NEP in LAMMPS, and an anneal on PET-MAD-S 1.6, of which only 4 hot melts are used here, 6 runs (97 to 102 atoms): 1,256 to 1,524 s each on 4 vCPUs (AMD EPYC).", "r²SCAN+rVV10 dynamics in the DFT code, for one of a quench's four stages, 16 runs (97 to 102 atoms): 276 to 593 s each on one H100.", "r²SCAN+rVV10 relaxation, 4 runs (97 to 102 atoms): 68 to 1,091 s each on 8 vCPUs (AMD EPYC, Intel Xeon).", "r²SCAN optical spectrum and HSE06 levels in the DFT code, 4 runs (97 to 102 atoms): 90 to 259 s each on 16 vCPUs (AMD EPYC, Intel Xeon).", "r²SCAN+rVV10 elastic constants in the DFT code, with the ions' moves proposed by the learned potential PET-MAD-S 1.6, 4 runs (97 to 102 atoms): 145 to 302 s each on 16 vCPUs (AMD EPYC, Intel Xeon).", "r²SCAN response to a field in the DFT code, 4 runs (97 to 102 atoms): 16 to 23 s each on one H100.", "r²SCAN+rVV10 force constants in the DFT code, along moves proposed by the learned potential PET-MAD-S 1.6, 4 runs (97 to 102 atoms): 137 to 201 s each on 16 vCPUs (AMD EPYC, Intel Xeon)."]}